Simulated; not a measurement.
{"formula": "Cs2AgScF6", "space_group": "Fm-3m", "property": "electric field gradients and quadrupole couplings", "method": {"name": "r²SCAN", "program": "dft", "known_error": "In our tests on 74 crystals, 83 quadrupole couplings of various elements lay typically 10% from the measured ones, and within 25% four times in five, though small ones can be far off."}, "notes": ["The gradients are for atoms at rest. Vzz is the tensor's principal value of largest size.", "The remaining notes are on the crystal's structure and ground state.", "r²SCAN puts Cu's and Ag's filled d levels too high, so such a compound's gap is typically 1 to 2 eV too narrow, and can close."], "values": {"sites": {"Cs": {"Vzz_1e21_V_per_m2": 0.0}, "Ag": {"Vzz_1e21_V_per_m2": 0.0}, "Sc": {"Vzz_1e21_V_per_m2": 0.0}, "F": {"Vzz_1e21_V_per_m2": 4.3, "asymmetry": 0.0, "Vzz_axis": "along ⟨100⟩ (towards a neighbouring Sc)"}}}, "structure": {"cell": {"a": 8.973}, "sites": [["Cs", "8c", 0.25, 0.25, 0.25], ["Ag", "4a", 0, 0, 0], ["Sc", "4b", 0.5, 0.5, 0.5], ["F", "24e", 0.2745, 0, 0]], "relaxed_in": "r²SCAN", "starting_structure": "a calculated one from the Materials Project"}, "ground_state": {"method": "r²SCAN", "program": "dft", "energy_above_hull_meV_per_atom": 0, "magnetic_order": "none"}, "notes_on_the_results": {"notes": ["Among the atoms of F, Vzz lies along 3 different directions.", "By Löwdin's projections, F's p orbital along the axis of Vzz holds 1.84 electrons, and the two across it 1.89 each on average. These counts move charge from anions to cations, so they compare only between sites with like neighbours, and to about 0.03 electron. In our tests an imbalance of under 0.2 electron followed the gradient poorly."]}, "run_times": {"this_property": ["r²SCAN single point with electric field gradients (10 atoms, 6×6×6 k-mesh): 9 s on 4 vCPUs (Intel Xeon).", "r²SCAN single point (10 atoms, 6×6×6 k-mesh): 11 s on 4 vCPUs (Intel Xeon).", "Together these used 80 vCPU-seconds."]}}